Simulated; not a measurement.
{"formula": "LaCuTeSe", "space_group": "P2_1/c", "property": "orbital make-up of the electronic states", "method": {"name": "r²SCAN+rVV10, with Löwdin's projections of the states", "program": "our DFT code", "known_error": "In our tests on 61 crystals, our DFT code and VASP agreed within 0.05 eV on a centre and 1 point on a share nine times in ten, but another choice of orbitals often changes a share by 10 to 60% of itself, and typically moves a centre by 0.1 eV, or by 0.3 for an early metal's d and 0.7 for a metal's p."}, "notes": ["Our DFT code projects the states on free atoms' orbitals, made orthogonal by Löwdin's method, and our own script averages over energy, so counts and shares are approximate.", "A shell's centre is the mean energy of the middle 80% of its filled states, over all its element's atoms, and its marks are the means around their 10% and 90% points. Its count includes its share of the bonds, so a formally empty shell has one too.", "Energies are from the valence-band top, and states are counted down to −12 eV, or −17 for La 5d, Te 5s, Te 5p and Se 4p. A shell may have gaps between its marks, so its centre is a mean and needn't be a level. Weight in a distant band can pull a mark far out, and the centre too.", "The shares of the highest filled and the lowest empty state are means over any states that are degenerate with them. Those within 0.3 eV can differ, since a flatter band nearby can outweigh that state.", "The rest of the states lies in shells that aren't named, such as most elements' outer s, or in no orbital, as between the atoms. Most metals' empty p shells aren't projected on, so their neighbours' counts and shares take in part of that weight.", "The d shell of La is wide enough to take in part of the neighbours' states, so its weight in the filled states can be too high.", "The f shell of La is empty in the free atom, so its count is mixed in from other states, and its weight in the filled states depends much on the projection.", "r²SCAN puts the empty f levels of La too low, so their share of the lowest empty states can be too high.", "These states are calculated without spin–orbit coupling, which would split Se 4p and Te 5p.", "The remaining notes are on the crystal's structure and ground state.", "r²SCAN+rVV10 puts Cu's and Ag's filled d levels too high, so such a compound's gap is typically 0.6 to 1.1 eV too narrow, and can close.", "With spin–orbit coupling a gap in r²SCAN+rVV10 is usually too narrow, so it needn't be nearer the real one than the gap without."], "values": {"filled_shells": {"La 5d": {"electrons_per_atom": 1.9, "centre_eV": null, "lower_mark_eV": null, "upper_mark_eV": -1.3}, "La 4f": {"electrons_per_atom": 0.2, "centre_eV": -1.96, "lower_mark_eV": -4.0, "upper_mark_eV": -0.7}, "Cu 3d": {"electrons_per_atom": 9.8, "centre_eV": -2.47, "lower_mark_eV": -3.7, "upper_mark_eV": -1.3}, "Te 5s": {"electrons_per_atom": 1.7, "centre_eV": -11.41, "lower_mark_eV": -11.6, "upper_mark_eV": -9.1}, "Te 5p": {"electrons_per_atom": 4.6, "centre_eV": -2.96, "lower_mark_eV": -5.0, "upper_mark_eV": -0.9}, "Se 4p": {"electrons_per_atom": 4.6, "centre_eV": -3.13, "lower_mark_eV": -4.7, "upper_mark_eV": -1.3}}, "shares_within_0.3_eV_of_the_valence_band_top_percent": {"Te 5p": 47, "Cu 3d": 22, "Se 4p": 19, "La 4f": 4, "La 5d": 4, "the rest": 3}, "shares_within_0.3_eV_of_the_conduction_band_bottom_percent": {"La 5d": 63, "Te 5p": 8, "La 4f": 7, "Cu 3d": 5, "Te 5s": 2, "Se 4p": 2, "the rest": 12}, "shares_of_the_highest_filled_state_percent": {"Te 5p": 48, "Se 4p": 26, "Cu 3d": 19, "La 4f": 2, "La 5d": 1, "the rest": 3}, "shares_of_the_lowest_empty_state_percent": {"La 5d": 69, "Te 5p": 7, "Cu 3d": 5, "La 4f": 3, "Te 5s": 3, "Se 4p": 1, "the rest": 12}}, "structure": {"cell": {"a": 6.645, "b": 7.897, "c": 7.573, "beta": 94.96}, "sites": [["La", "4e", 0.1582, 0.0353, 0.2842], ["Cu", "4e", 0.4453, 0.655, 0.4549], ["Te", "4e", 0.3801, 0.1059, 0.7234], ["Se", "4e", 0.0967, 0.7254, 0.5002]], "relaxed_in": "r²SCAN+rVV10", "starting_structure": "a calculated one from the Open Quantum Materials Database"}, "ground_state": {"method": "r²SCAN+rVV10", "program": "our DFT code", "energy_above_hull_meV_per_atom": 0, "magnetic_order": "none"}, "notes_on_the_results": {"notes": ["Part of La 5d lies far down, among the s bands, which pull its lower mark down to −10.5 eV, and can pull its centre too, which comes out at −3.62 eV, so neither is given as a value."]}, "run_times": {"this_property": ["Our DFT code, r²SCAN+rVV10 single point with density of states (16 atoms, 80 k-points, 504-point k-mesh for the density of states): 2.1 min on 16 vCPUs (AMD EPYC)."]}}